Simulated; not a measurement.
{"formula": "Ba4Ta2O9", "space_group": "P6_3/m", "property": "point defect", "of": {"defect": "Ti on Ta's site"}, "method": {"name": "HSE06 supercell at one k-point, with the atoms held where r²SCAN left them after a search in PBEsol, and corrected for its size", "program": "VASP 6.6.1, with our DFT code for the band gap and the permittivities, and pydefect 0.10.1 for the correction", "known_error": "Only two deep acceptors' levels were checked, which were 0.06 and 0.13 eV deeper than measured; it binds localised holes less deeply than our study in r²SCAN, by up to 2 eV in the widest gaps."}, "notes": ["Charges from +1 to −1 were calculated, in a supercell of 90 atoms whose images lie 10.6 Å apart. There, at one mean-value k-point, away from Γ, VASP relaxed ten defect structures with PBEsol, and then, with r²SCAN, the best at each charge that the defect held. A relaxation stops, often at its first step in the second functional, once it is predicted to gain under 4 meV more in the first or 8 meV in the second, and that gain is counted. One that runs out of steps may have up to 50 meV left. The size correction (after Kumagai and Oba) uses a static permittivity of 13.6 to 18.7 by axis.", "Where Ti has a partly filled d or f shell, its levels are less sure, since its structures and spins come from semilocal functionals, and a hybrid too can misplace such a shell.", "This Ti has no valence electron left to give once the defect's charge is −1, so at +1 the further holes are on the host's atoms. Only the nearest neighbours are listed, so longer bonds may be left out.", "In such a compound of Ta, HSE06's gap may be too wide as well as too narrow, and the levels' depths err with it.", "The remaining notes are on the crystal's structure and ground state.", "In a wide-gap oxide of Ti, V, Nb, Ta, Mo or W, the gap in r²SCAN is typically 0 to 15% below the measured edge of absorption, by our tests."], "values": {"host_band_gap_eV": 5.59, "stable_charges": [1, -1], "transition_levels": [{"charges": "+1/-1", "above_valence_band_eV": 1.51, "below_conduction_band_eV": 4.08}]}, "structure": {"cell": {"a": 6.095, "c": 16.528}, "sites": [["Ba", "2a", 0, 0, 0.25], ["Ba", "2b", 0, 0, 0], ["Ba", "4f", "1/3", "2/3", 0.1336], ["Ta", "4f", "1/3", "2/3", 0.6596], ["O", "6h", 0.4738, 0.046, 0.25], ["O", "12i", 0.1089, 0.3562, 0.6084]], "relaxed_in": "r²SCAN", "starting_structure": "a calculated one from the Materials Project"}, "ground_state": {"method": "r²SCAN", "program": "our DFT code", "energy_above_hull_meV_per_atom": 0, "magnetic_order": "none"}, "notes_on_the_results": {"notes": ["VASP then ran HSE06 on four of the defect's structures and on the perfect cell, with the atoms held. Those are the states that were stable in r²SCAN or might become so, with any other spin that lay lowest in PBEsol but that neither of the two could hold, and the hybrid hasn't tested any other charge. The valence-band top is the perfect cell's highest level, moved by r²SCAN's step from its k-point to the true top, and the gap of 5.6 eV is HSE06's by our DFT code. These values leave out spin–orbit coupling, which hardly changes the ground state's gap.", "As the Fermi level rises through the gap, the defect's charge goes from +1 to −1. (+1/−1) lies 1.51 eV above the valence-band top and 4.08 eV below the conduction-band bottom. It takes more than one electron at once (negative U), and there the charge 0 lies 0.34 eV higher.", "Counting from the valence-band top, the study from r²SCAN's energies, in the same gap, has (+1/0) at 1.35 eV; (0/−1) at 1.54 eV. That study's energy at a charge of 0 isn't plain r²SCAN's, whose self-interaction tends to spread a carrier. The trapped hole's energy is taken from its orbital, as calculated in the same structure without that carrier.", "At a charge of −1, it has 6 O at 1.84 to 2.23 Å, where Ta had 6 O at 1.89 to 2.15 Å. At a charge of +1, it has 5 O at 1.77 to 2.04 Å, where Ta had 6 O at 1.89 to 2.15 Å (of which 1 O is now 2.38 Å away), and lies 0.3 Å off the site, and 2 O atoms have moved 0.8 to 1.0 Å off their sites, and two O have formed a bond of 1.50 Å.", "With self-interaction taken out, the study in r²SCAN traps a hole 1.54 eV from the valence-band top, at a charge of 0. Methods can differ by half an eV or more on such a carrier, even on one structure.", "The remaining notes are on the crystal's structure and ground state.", "The crystal's relaxation began in space group P2_1/c with 60 atoms in the primitive cell, and ended within 0.03 Å of the higher symmetry of space group P6_3/m."]}, "run_times": {"this_property": ["Our DFT code, HSE06 single point with band energies (30 atoms, 18 k-points, bands at 1 k-point): 2.2 min on 16 vCPUs (AMD EPYC).", "Our DFT code, r²SCAN single point with band energies (30 atoms, 50 k-points, bands at 4 k-points): 20 s on 4 vCPUs (AMD EPYC).", "Our DFT code, r²SCAN DFPT Γ-point phonons, permittivity and Born charges with their ground state (30 atoms, 32 k-points, further k-points of its own for the field's response): 2.1 min on 16 vCPUs (AMD EPYC).", "pydefect, finite-size charge corrections, 19 runs: 2 to 6 s each on 4 vCPUs (AMD EPYC), summing to 59 s.", "Its runs, timed or not, include those on the perfect crystal, and the semilocal search for the defect's structures."]}}